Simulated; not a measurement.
{"formula": "Ca3La2Au2", "space_group": "C2/m", "property": "Mössbauer parameters", "of": {"nucleus": "197Au"}, "method": {"name": "r²SCAN", "program": "dft", "known_error": "Those of linear gold(I) were 11 to 38% too small, and those of square-planar gold(III) up to 1.9 mm/s off, most of all where the measured one is near zero. These runs use the DFT code's usual PAW data, as the ground state did."}, "notes": ["The hyperfine field rests on the calculated magnetic order, leaves out its orbital and dipolar parts, which can be as large, and isn't given as a value. It has hardly been tested at this nucleus, and may be several times off.", "Spin–orbit coupling is left out, which can move the gradients at and beside Au. In our tests it moved some heavy elements' by next to nothing, and Bi's in Bi₂Se₃ by over half.", "The gradients are those of the magnetic state, whose order, uneven filling of the orbitals or slight distortion can give a site a gradient or an asymmetry that the structure's symmetry forbids.", "Where the asymmetry is near 1, the signs and Vzz's axis say little.", "The line was fitted to shifts from −1.47 to +2.45 mm/s, so one outside that range may be further off."], "caution": "The crystal's structure or ground state is in some doubt; see the notes after the results.", "values": {"sites": {"Au": {"isomer_shift_mm_per_s": null, "quadrupole_splitting_mm_per_s": 2.31, "Vzz_1e21_V_per_m2": 19.7, "asymmetry": 0.82, "Vzz_axis": "along b", "contact_hyperfine_field_T": null}}}, "structure": {"cell": {"a": 13.154, "b": 3.94, "c": 9.73, "beta": 116.48}, "sites": [["Ca", "2a", 0, 0, 0], ["Ca", "4i", 0.1181, 0, 0.4334], ["La", "4i", 0.3257, 0, 0.1785], ["Au", "4i", 0.3295, 0, 0.7651]], "relaxed_in": "r²SCAN", "starting_structure": "a calculated one from the Alexandria database"}, "ground_state": {"method": "r²SCAN", "program": "dft", "energy_above_hull_meV_per_atom": 47, "magnetic_order": "antiferromagnetic"}, "notes_on_the_results": {"notes": ["The parameters are for atoms at rest. Velocities are for the γ ray of 77.3 keV. The splitting has the sign of eQVzz, for the ground level's tabulated quadrupole moment Q of +547 mb (Stone, IAEA, INDC(NDS)-0833, 2021).", "At Au the isomer shift comes out as +7.33 mm/s.", "At Au the calculation gives a contact hyperfine field of size 41.9 T.", "By Löwdin's projections in the DFT code, Au's d orbitals hold 9.62 electrons, and dxy + dx²−y² − (dxz + dyz)/2 − dz² is 0.00, with z along the axis of Vzz. These counts move charge from anions to cations, so they compare only between sites with like neighbours, and to about 0.03 electron. A positive imbalance makes Vzz more positive, but uneven p orbitals, which aren't counted, often outweigh it.", "The isomer shift is against a source in Pt, from the density at the nucleus by a straight line that is fitted to the measured shifts of 12 sites. It misses those by nearly a fifth of their range, so the shift isn't given as a value.", "The remaining notes are on the crystal's structure and ground state.", "Only some starts reach its moments, and DFT often gives such a metal moments that the real one lacks, so this one's may not be real."]}, "run_times": {"this_property": ["r²SCAN single point with electric field gradients (14 atoms, 432 k-points, spin-polarised): 4.5 min on 16 vCPUs (Intel Xeon).", "r²SCAN single point with electric field gradients on a coarser k-mesh as a check (14 atoms, 225 k-points, spin-polarised): 4.0 min on 16 vCPUs (Intel Xeon).", "r²SCAN single point, 2 runs (14 atoms, 225 k-points, spin-polarised): 3.4 to 9.1 min each on 16 vCPUs (AMD EPYC).", "Together these used 5.6 vCPU-hours."]}}